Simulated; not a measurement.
{"formula": "C10H8O6Zn", "space_group": "C2/c", "property": "lattice thermal conductivity", "of": {"temperature_K": 300}, "method": {"name": "the phonons' Boltzmann equation with three-phonon, four-phonon and isotope scattering, and wave-like tunnelling between branches, on forces from r²SCAN+rVV10", "program": "The DFT code, phono3py 4.13 and FourPhonon 1.3, with our own scripts for the force constants", "known_error": "In our tests near 300 K, some in PBEsol, crystals that were too anharmonic for this method or had imaginary modes came out at 0.3 to 4 times the measured value."}, "notes": ["An element's sites are numbered in the order in which the structure lists them.", "Wavevectors q are in the reciprocal axes of the conventional cell.", "The remaining notes are on the crystal's structure and ground state.", "The gap in r²SCAN+rVV10 is typically 20 to 30% too narrow, by our tests."], "caution": "Some of these results are doubtful; see the notes after them.", "structure": {"cell": {"a": 16.44, "b": 8.464, "c": 7.261, "beta": 97.66}, "sites": [["Zn", "4e", 0, 0.0859, 0.25], ["H", "8f", 0.0524, 0.3965, 0.018], ["H", "8f", 0.1393, 0.5078, 0.122], ["H", "8f", 0.1533, 0.3256, 0.0046], ["H", "8f", 0.24, 0.0989, 0.7852], ["C", "8f", 0.0965, 0.128, 0.5945], ["C", "8f", 0.1145, 0.3898, 0.0905], ["C", "8f", 0.1741, 0.1936, 0.5405], ["C", "8f", 0.178, 0.2791, 0.3752], ["C", "8f", 0.2461, 0.1662, 0.6613], ["O", "8f", 0.0278, 0.1641, 0.5037], ["O", "8f", 0.1024, 0.0375, 0.7337], ["O", "8f", 0.1077, 0.3055, 0.2583]], "relaxed_in": "r²SCAN+rVV10", "starting_structure": "a measured one from the Crystallography Open Database"}, "values": {"conductivity_W_per_m_K": null}, "ground_state": {"method": "r²SCAN+rVV10", "program": "dft", "energy_above_hull_meV_per_atom": 234, "magnetic_order": "none"}, "notes_on_the_results": {"notes": ["The conductivity isn't settled, since the calculation gives its phonons a mean width of 47.8% of their frequencies, counting none as over 100%, which is too wide for the method, whose limit is 8%. That width may be the method's error, since the crystal has stiff bonds, with phonons up to 3209 cm⁻¹, and where such bonds swing, as in a molecular ion, this method can overstate four-phonon scattering. Without four-phonon scattering, whose calculated rates are unsure once they are so high, the mean width would be 3.7%. The fitted force constants give no imaginary phonon.", "The solution itself came to 3.10 W/(m K), as a mean over directions. That and the figures below may be far off, and count as no values. In our tests, crystals that were too anharmonic mostly came out at 0.4 to 0.9 times their measured conductivities, but CuI at 4 times. The force constants were fitted to the forces in 70 randomly displaced supercells, with Born charges found by perturbation theory with r²SCAN.", "By direction, the solution came to 3.59 W/(m K) along a, 3.05 along b and 2.83 along c, and its principal values are 2.32, 3.05 and 3.91. The lowest lies 27° from the normal to a and b. These values by direction aren't settled, since the mesh of phonons is too coarse for them.", "The heat capacity is 1.73 MJ/(m³ K). In displacements as large as classical thermal motion's, the cubic forces are 12% of the harmonic ones. The strongest bonds set that figure, which says little of a loosely held atom. Over all the modes, most of which carry little heat, the phonons' widths are on average 47.8% of their frequencies, and would be 3.7% without four-phonon scattering. Four-phonon collisions make 68% of the scattering of those that carry the heat.", "Half of the heat is carried by phonons below 28 cm⁻¹, and nine tenths below 128, in a spectrum that reaches 3209 and whose widest gap runs from 1645 to 3006. Half is carried by free paths of over 2.0 nm, in modes that hold 0.60% of the heat capacity. Half is carried by phonons that are faster than 1.8 km/s, and half by those that live longer than 0.88 ps. These medians follow whichever modes still carry the heat, so more scattering can raise them.", "By frequency, in steps of 50 cm⁻¹ from zero, the shares of the heat are 74, 14, 4, 1, 1, 1 and 1%, with 5% above 350. By branch, counted from the lowest at each wavevector, the first 6 carry 36, 23, 11, 5, 3 and 1%, and the other 144 together 20%.", "These are the 8 modes with the largest shares of the heat on this mesh of 90 wavevectors, each with its number of equivalent wavevectors, its frequency, speed and lifetime, and their joint share: branch 1 at q = (1/3, 1/3, −1/5), ×4, 19 cm⁻¹, 1.8 km/s, 4.4 ps, 9.8%; branch 1 at q = (0, 0, 1/5), ×2, 19 cm⁻¹, 1.9 km/s, 5.9 ps, 7.0%; branch 2 at q = (1/3, 0, 0), ×2, 20 cm⁻¹, 2.5 km/s, 3.5 ps, 4.8%; branch 1 at q = (0, 1/3, 1/5), ×4, 21 cm⁻¹, 2.7 km/s, 0.82 ps, 4.6%; branch 1 at q = (1/3, 0, −1/5), ×2, 20 cm⁻¹, 1.9 km/s, 3.8 ps, 4.4%; branch 2 at q = (1/3, 1/3, 0), ×4, 31 cm⁻¹, 2.2 km/s, 0.81 ps, 3.2%; branch 2 at q = (1/3, 1/3, −1/5), ×4, 28 cm⁻¹, 1.6 km/s, 1.6 ps, 3.1%; branch 2 at q = (1/3, 0, −1/5), ×2, 26 cm⁻¹, 2.6 km/s, 1.4 ps, 2.9%. The modes nearest Γ also stand for the longer waves that the mesh misses, so their shares, and those of the lowest frequencies, depend on the mesh. The four-phonon rates are sampled at random, so the lifetime and share of a mode that is scattered mostly that way can be far off.", "It would be 16% higher without four-phonon scattering, the same with one isotope of each element, and the same by relaxation times. Tunnelling between modes gives 97% of it, or 3.0 W/(m K), which is left out of the shares of the heat above. In grains of 100 nm, whose walls scatter every phonon, it is 3.09 W/(m K), or 100% as much. That includes 3.0 W/(m K) of tunnelling, which was calculated again with the walls' scattering added to the modes' widths. Of the heat in those grains, tunnelling aside, half is carried below 29 cm⁻¹ and nine tenths below 130, and the lowest three branches carry 69%. Tunnelling isn't calculated again for the mean values without four-phonon scattering and with one isotope of each element, but is held at 3.0 W/(m K).", "By the fitted force constants, the lowest optical mode at Γ is 56 cm⁻¹, with 52% of its kinetic energy on C (31% on C2), 23% on O (13% on O3), 15% on Zn and 11% on H; and the lowest mode of the waves that double the cell, at q = (1/2, 1/2, 1/2), is 26 cm⁻¹, with 44% of its kinetic energy on C (11% on C2), 31% on O (13% on O3) and 21% on Zn. Under 40 cm⁻¹ the fit can be off by tens of cm⁻¹, and can hide a weak instability. A mode can be low because its atoms are heavy, so these shares needn't show which atom is held most loosely.", "At 300 K its phonons are strongly damped. Heat then also shifts their frequencies, which is left out, and can change the value by a third or more. The widths and the four-phonon share may be too high, and the conductivity too low, since the crystal has stiff bonds, with phonons up to 3209 cm⁻¹, and where such bonds swing, as in a molecular ion, this method can overstate four-phonon scattering. Hydrogen's zero-point motion is large, and its effect on the force constants is left out. In our test, r²SCAN gave LiH 1.5 times its measured conductivity, and NaH 3 times a pressed pellet's.", "In its harmonic spectrum, by frozen waves, a mode at Γ or on the zone's boundary is too soft, beside the calculation's noise, to be sure of its frequency or that it's real."]}, "run_times": {"this_property": ["Drawing of randomly displaced supercells: 13 s on 4 vCPUs (AMD EPYC).", "r²SCAN+rVV10 single point, 74 runs: from 7 s (150 atoms, 4 k-points) to 57 s (250 atoms, 4 k-points) on 16 vCPUs, summing to 29 min.", "r²SCAN DFPT permittivity and Born charges with their ground state (50 atoms, 32 k-points, further k-points of its own for the field's response): 46 s on 16 vCPUs (Intel Xeon).", "phono3py and FourPhonon, phonon Boltzmann transport with three-phonon scattering and randomly sampled four-phonon processes, after a fit of force constants to given forces (50 atoms, 90 three-phonon q-points): 27 min on 16 vCPUs (AMD EPYC).", "Together these used 15 vCPU-hours."]}}